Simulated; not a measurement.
{"formula": "Ca2NiH6", "space_group": "Fm-3m", "property": "magnetic ground state among collinear orders", "method": {"name": "r²SCAN", "program": "dft", "known_error": "On metals of V to Ni other than oxides and halides in our tests, it told rightly whether a magnet has a net moment or is an antiferromagnet in 82 of 96, made strong magnets' net moments 14% too large on average, and gave moments to 13 of 22 that have no magnetic order. Its competing phases and elements may have used any of our builds. Put on one zero, their energies agreed within 0.13 meV per atom in nine of ten, but about one magnetic run in fifty ended in another state."}, "notes": ["The moments are spins alone, and a site's is that within a sphere whose radius is about 0.4 of its atom's shortest bond.", "Plain r²SCAN's moments in the antiferromagnetic metals that we tested were about right where the measured ones are large, but 1 to 2 μB too high where those are about 2 μB or less. Plain r²SCAN also gives moments, small or large, to many metals that have no magnetic order."], "caution": "Some of these results are doubtful; see the notes after them.", "values": {"magnetic_order": "antiferromagnetic", "kind_of_order_is_decided_in_this_method": true, "net_moment_μB_per_formula_unit": 0.0, "site_moments_μB": {"Ni": [0.94, -0.94], "H": [0.03, -0.03]}, "list_of_orders": [{"order": "the ground state's order (spins opposed in 2/3 of the Ni–Ni pairs at 4.95 Å and none at 7.00 Å)", "energy_meV_per_magnetic_atom": -160}, {"order": "spins opposed in 2/3 of the Ni–Ni pairs at 4.95 Å and 1/3 at 7.00 Å", "energy_meV_per_magnetic_atom": -158}, {"order": "spins opposed in half of the Ni–Ni pairs at 4.95 Å and all at 7.00 Å", "energy_meV_per_magnetic_atom": -100}, {"order": "parallel spins (0.7 μB on Ni)", "energy_meV_per_magnetic_atom": 0}]}, "structure": {"cell": {"a": 7.001}, "sites": [["Ca", "8c", 0.25, 0.25, 0.25], ["Ni", "4a", 0, 0, 0], ["H", "24e", 0.2347, 0, 0]], "relaxed_in": "r²SCAN", "starting_structure": "a calculated one from the Alexandria database"}, "ground_state": {"method": "r²SCAN", "program": "dft", "energy_above_hull_meV_per_atom": 29}, "notes_on_the_results": {"notes": ["By their coarse meshes of k-points, the list's energies can be several meV off.", "The crystal lies 29 meV per atom above another structure of this formula, one built by analogy with a form of Ba₂PtH₆, in space group I4/mmm.", "Spins are opposed in 2/3 of the Ni–Ni pairs at 4.95 Å and in none at 7.00 Å. The spins form alternating (100) layers, 3.5 Å apart.", "This is the lowest state found from five collinear starts. The list's distances and energies, per Ni, are from rougher runs with fewer k-points, on the structure relaxed from parallel spins. With the two compared states relaxed and with the full k-points, this state lies 170 meV per Ni below parallel spins. The list leaves out the state without moments, which lies at +16.4.", "In its magnetic order, a distortion strains the crystal by up to 1.0% and shifts atoms by up to 0.01 Å, which is averaged out in the structure that is given.", "The ground state's bands, in r²SCAN, touch or overlap only slightly, and that functional can close a real gap."]}}